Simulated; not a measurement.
{"formula": "Cr2AlC", "space_group": "P6_3/mmc", "property": "relaxed structure and ground state", "method": {"name": "PBE0", "program": "dft", "in_general": "The crystal is relaxed with density functional theory in a plane-wave PAW code, using PBE0, a hybrid functional with a quarter of exact exchange, with spin. DFT starts from a learned potential's guess (PET-MAD or PET-OMat) where that lies near the starting structure, and from the starting structure too where the guess goes far. A few collinear magnetic orders are tried wherever a moment survives, and the relaxation keeps the starting symmetry unless such an order lowers it. All this is at 0 K, for perfectly ordered crystals, without zero-point energy, spin–orbit coupling, a Hubbard U or long-range dispersion forces. Here r²SCAN relaxes each crystal first and searches its magnetic orders. PBE0 then relaxes it again on a coarser k-mesh, and its energy is corrected to the usual mesh by the change that r²SCAN shows between the two. In HSE06, where we tested it, that leaves an error of about 2 meV per atom in an insulator, and up to 20 in a metal. Where both functionals give a crystal no moments and a gap of over 0.15 eV, and r²SCAN shows that the coarser mesh displaces its structure, that is corrected in the same way.", "caveats": ["In a magnetic alloy or element, PBE0 has several states of the d orbitals, and one of lower symmetry may lie below this one. In our tests in HSE06 one did in four of eight such metals, by 0.04 to 0.21 eV per atom. Opposed spins can themselves lower the symmetry and reach such a state, so the difference between the two orders may be off by as much."]}, "notes": ["In a magnetic alloy or element, PBE0 has several states of the d orbitals, and one of lower symmetry may lie below this one. In our tests in HSE06 one did in four of eight such metals, by 0.04 to 0.21 eV per atom. Opposed spins can themselves lower the symmetry and reach such a state, so the difference between the two orders may be off by as much.", "PBE0 began from r²SCAN's result, and ran on a coarser k-mesh. Its energy is corrected to the usual mesh by the change that r²SCAN shows between the two, which in a metal leaves it uncertain by 5 to 20 meV per atom."], "values": {"volume_Å3_per_atom": 11.49, "density_g_per_cm3": 5.17, "formation_energy_eV_per_atom": 0.119, "band_gap_eV": 0.0, "magnetic_order": "ferrimagnetic", "net_spin_moment_μB_per_formula_unit": 0.12, "largest_atomic_spin_moment_μB": 1.9}, "structure": {"cell": {"a": 2.861, "c": 12.966}, "sites": [["Cr", "4f", "1/3", "2/3", 0.5872], ["Al", "2c", "1/3", "2/3", 0.25], ["C", "2a", 0, 0, 0]], "relaxed_in": "PBE0", "starting_structure": "a calculated one from the Materials Project", "before_relaxation": {"space_group": "P6_3/mmc", "cell": {"a": 2.825, "c": 12.601}, "sites": [["Cr", "4f", "1/3", "2/3", 0.5851], ["Al", "2c", "1/3", "2/3", 0.25], ["C", "2a", 0, 0, 0]]}}, "notes_on_the_results": {"notes": ["Relaxed Cr₂AlC: space group P6_3/mmc, 8 atoms in the primitive cell, 11.49 Å³ per atom, 5.17 g/cm³", "Neighbours: Cr has 3 C at 2.00 Å, 3 Al at 2.68 Å and 9 Cr (3 at 2.80 and 6 at 2.86 Å). Al has 6 Cr at 2.68 Å and 6 Al at 2.86 Å [anticuboctahedron]. C has 6 Cr at 2.00 Å [CCr₆ octahedron].", "Formation energy: 0.119 eV per atom, from antiferromagnetic bcc Cr (space group Im-3m), fcc Al (space group Fm-3m) and graphite (space group P6_3/mmc).", "Magnetism: ferrimagnetic, with a net moment of 0.12 μB per formula unit (μ₀M = 0.032 T). Spins are opposed in 2/3 of the Cr–Cr pairs at 2.80 Å and in 2/3 at 2.86 Å. The moments within atomic spheres, whose radii are about 0.4 of each atom's shortest bond and so grow with it, are Cr 1.90 and −1.79; Al ±0.03; C ±0.17 μB. r²SCAN searched the magnetic orders from 15 collinear starts, and its best with opposed spins was then relaxed in PBE0, as were parallel spins. In PBE0 it lies 0.1 meV per Cr below them, give or take 40 on these k-meshes, which is too little to rank them. In r²SCAN itself, the best order with opposed spins lies 75 meV per Cr below parallel spins.", "This order strains the crystal by up to 0.4% and shifts atoms by up to 0.07 Å, which is averaged out in the structure above.", "r²SCAN had relaxed the crystal to 11.27 Å³ per atom.", "Band gap (PBE0): none, so it is a metal."]}, "run_times": {"this_calculation": ["r²SCAN single point, 20 runs: from 6 s (8 atoms, 432 k-points, light settings) to 41 s (16 atoms, 504 k-points, spin-polarised) on 4 vCPUs, summing to 6.1 min.", "r²SCAN single point (16 atoms, 480 k-points, spin-polarised): 14 s on 16 vCPUs (AMD EPYC).", "r²SCAN relaxation, 3 runs (spin-polarised, 6 steps): from 12 s (8 atoms, 507 k-points) to 60 s (8 atoms, 1,156 k-points) on 4 vCPUs (Intel Xeon), summing to 2.0 min.", "r²SCAN relaxation, 3 runs (spin-polarised): from 8 s (8 atoms, 507 k-points, 7 steps) to 18 s (16 atoms, 216 k-points, 10 steps) on 16 vCPUs, summing to 43 s.", "r²SCAN single point, 3 runs (8 atoms, 432 k-points, spin-polarised, light settings): 19 s to 2.5 min each on 4 vCPUs, summing to 4.0 min.", "PBE0 single point, 7 runs (spin-polarised): from 86 s (8 atoms, 200 k-points) to 15 min (16 atoms, 100 k-points) on 16 vCPUs (AMD EPYC), summing to 33 min.", "PBE0 relaxation, 2 runs (spin-polarised): 9.3 min (8 atoms, 200 k-points, 9 steps) and 24 min (16 atoms, 100 k-points, 6 steps) on 16 vCPUs (AMD EPYC).", "Together these used 19 vCPU-hours."]}}